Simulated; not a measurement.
{"material": "amorphous SiO₂/largely crystalline HfO₂ with an oxide layer of 50% Hg and 50% Yb", "family": "dipole layers between amorphous silica and largely crystalline hafnia", "design": {"dopant": "Yb", "codopant": "Hg", "share": 50}, "added_cations_1e14_per_cm2": {"Hg": 3.63, "Yb": 3.63}, "method": "Learned potentials made this structure. NEP89 quenched the two films, and PET-MAD relaxed them, and then, with every mass set to 25 u, melted the middle of the stack at 5000 K, held it at 3200 K for 4.5 ps, cooled it to 1400 K in 9 ps and then to 100 K, and relaxed it. r²SCAN in VASP at 420 eV (PAW, Γ point, dipole correction) then relaxed it for up to 12 steps, towards 0.12 eV/Å. Atoms tagged 0 stayed where the potentials put them, and those tagged 2 moved as one body. A threshold shift is the vacuum step of a blank, which is the same stack with a layer of HfO₂, less this stack's. The learned potential is poor for open 4f shells, so it melted Lu in place of Yb, and only the DFT relaxation tells the two apart. There Yb is trivalent, with its 4f electrons held in the core, so their levels are left out of the gap. Our DFT code has no PAW file of Eu, Gd or Yb with 4f in the core, so VASP calculated these cells. The undoped ones are our DFT code's.", "check_against_measurements": "This method missed its check: for six elements, differences between mean shifts were 0.32 V off, where 0.25 was allowed and predicting no change gives 0.44. That supports a large change's direction, and not its size. The other quantities are unchecked. No measured shift was compared for Hg. No measured shift was compared for Yb.", "limits": "There is no silicon channel, gate metal or fixed charge, and the layer was put at the interface by hand. The potentials have no explicit long-range electrostatics. PET-MAD's energies favour large dipoles more than r²SCAN's do, so it probably exaggerates differences between layers. The slab's free faces can set its gap. The melt's height is fixed by an assumed volume for each oxide, which the added thickness mostly repeats.", "note": "This is one small glass. Its step scatters from glass to glass by 0.6 to 1.2 V, depending on the layer, so only the mean of many is a prediction. A state's shares are of its weight inside VASP's PAW spheres, and another division would give other shares.", "zero_of_the_shifts": "The blank only adds HfO₂ to HfO₂, which should shift nothing, yet its vacuum step lies 0.26 ± 0.05 V from that of the stack with no layer, for an unknown cause. So the zero of these shifts is unsure by about that much, and those from the blank were mostly more negative than the measured ones.", "left_out_of_the_mean_because": "the gap was under 0.2 eV", "r2SCAN": {"vacuum_step_hafnia_less_silica_eV": -0.781, "slab_gap_eV": 0.034, "highest_filled_state_shares": {"O": 0.94, "Si": 0.0, "Hf": 0.05, "Hg": 0.01, "Yb": 0.0}, "lowest_empty_state_shares": {"O": 0.5, "Si": 0.01, "Hf": 0.01, "Hg": 0.47, "Yb": 0.02}, "threshold_shift_V": -0.79, "largest_force_left_eV_per_angstrom": 1.1, "dopants": {"Hg": {"effective_coordination_number": 2.92, "oxygen_bond_angstrom": 2.228, "share_of_its_oxygens_on_Si": 0.83, "share_of_its_oxygens_on_Hf": 0.25}, "Yb": {"effective_coordination_number": 5.16, "oxygen_bond_angstrom": 2.187, "share_of_its_oxygens_on_Si": 0.56, "share_of_its_oxygens_on_Hf": 0.56}}, "Si_O_Si_bridges": 41, "oxygens_on_one_Si": 14, "O_O_bonds": 0}, "structure_from_the_learned_potentials": {"cell_angstrom": [10.5, 10.5, 29.0], "elements": "O Si Si O O Si Si O O Si O O O O O O Si Si O O O O O Si O O O O O Si O O Si Si Si O O O O O Si O Si O O Si O Si O O O O O O Si Si Si O Si O Si O O O O O Si Si Si O O O O O O O Hf O O Hf Hf O Hf O Hf O O Hf O O O Hf O O Hf O Hf O O Hf O O O O Hf O O O Hf Hf O O O Hf O Hf O Hf O O O Hf O Hf O Hf O O O Hf O O Hf O O Hf O Hf O O O Hf O O Hg O Hg Hg Hg O O Yb Yb O Yb O O O Yb O O O", "tags": "011101101001001000001100111100000101100011010011010001100011010011011000122121121211212112122221111211222212211222212111211221121211122122112122111111111111111111", "positions_angstrom": [[3.617, 1.126, 7.311], [3.83, 3.16, 15.3], [0.371, 0.732, 11.547], [7.777, 0.884, 9.944], [2.63, 7.328, 5.484], [6.825, 5.83, 11.708], [3.161, 1.549, 11.404], [6.095, 4.151, 5.721], [2.55, 9.364, 16.686], [1.507, 3.139, 6.107], [9.418, 0.23, 5.938], [1.982, 8.159, 9.969], [2.141, 4.634, 5.868], [0.182, 6.115, 5.93], [6.062, 2.92, 10.123], [10.441, 2.784, 5.775], [6.279, 2.517, 5.912], [1.749, 6.162, 6.26], [7.219, 9.412, 6.79], [8.988, 1.961, 7.861], [3.704, 0.134, 11.976], [9.698, 1.044, 12.589], [2.459, 2.173, 5.21], [8.832, 9.543, 6.891], [6.296, 4.398, 12.26], [4.646, 8.483, 10.974], [10.037, 7.585, 10.721], [4.013, 1.623, 14.737], [9.32, 8.074, 6.494], [2.61, 7.685, 8.58], [4.846, 8.746, 6.251], [6.202, 2.205, 7.51], [6.778, 5.261, 6.712], [5.688, 5.257, 16.203], [9.443, 6.507, 6.866], [10.439, 1.121, 10.03], [6.459, 1.856, 12.709], [1.699, 2.822, 7.702], [9.465, 6.393, 8.498], [7.808, 2.2, 5.46], [0.991, 8.109, 11.26], [5.812, 6.209, 10.504], [3.26, 8.761, 6.028], [0.173, 4.961, 10.371], [5.09, 1.649, 5.195], [9.194, 1.832, 6.236], [2.984, 1.554, 9.788], [4.483, 9.273, 12.361], [9.324, 9.931, 8.389], [8.259, 5.727, 10.933], [3.969, 6.852, 8.894], [2.619, 8.9, 7.505], [6.53, 4.688, 8.212], [0.806, 9.672, 11.679], [5.785, 2.948, 11.735], [3.077, 2.262, 8.338], [6.088, 8.315, 7.157], [6.265, 6.781, 6.667], [9.599, 6.14, 10.093], [1.646, 1.68, 11.991], [3.602, 1.123, 5.68], [4.138, 2.757, 11.861], [8.343, 5.433, 6.367], [1.749, 6.509, 7.868], [4.498, 6.322, 15.878], [5.925, 9.684, 13.036], [5.746, 3.326, 8.588], [9.12, 0.886, 9.094], [5.13, 7.465, 9.835], [5.972, 8.356, 8.79], [3.092, 10.142, 5.177], [4.138, 3.494, 8.438], [5.31, 3.842, 15.44], [0.178, 7.917, 21.799], [0.227, 9.668, 23.754], [6.634, 0.69, 17.879], [1.593, 9.666, 22.279], [6.983, 6.089, 15.662], [1.45, 2.71, 20.191], [6.841, 2.66, 22.298], [0.11, 0.91, 19.507], [5.43, 0.915, 21.809], [10.346, 4.38, 19.688], [6.765, 2.758, 20.175], [9.433, 4.411, 23.39], [6.785, 9.66, 20.238], [8.285, 9.664, 23.819], [7.835, 9.864, 17.092], [3.738, 7.548, 18.908], [7.953, 4.41, 22.011], [9.0, 5.634, 19.047], [6.841, 6.161, 22.297], [3.028, 9.665, 23.814], [8.287, 6.164, 23.819], [1.592, 2.666, 22.276], [4.433, 2.402, 19.436], [5.671, 8.074, 19.58], [3.711, 4.766, 18.886], [8.042, 0.774, 15.491], [6.845, 9.662, 22.293], [9.201, 8.034, 16.569], [1.398, 9.847, 20.19], [5.471, 2.66, 23.77], [5.426, 4.409, 21.811], [1.591, 6.167, 22.279], [2.707, 7.917, 21.995], [3.281, 2.718, 16.77], [7.956, 7.912, 22.006], [9.431, 7.913, 23.389], [5.593, 4.33, 19.608], [6.985, 8.028, 18.054], [5.427, 7.906, 21.81], [8.286, 2.66, 23.823], [9.434, 0.913, 23.388], [5.472, 6.158, 23.77], [2.635, 9.381, 18.721], [0.176, 4.415, 21.798], [2.715, 2.921, 18.671], [9.496, 10.392, 18.237], [6.274, 6.175, 20.152], [0.229, 2.666, 23.755], [0.692, 8.355, 16.318], [9.569, 2.607, 19.39], [4.174, 4.414, 23.391], [5.471, 9.662, 23.76], [2.263, 6.206, 18.402], [1.397, 5.89, 20.104], [2.71, 0.914, 21.993], [6.347, 9.382, 15.681], [4.175, 7.913, 23.391], [1.403, 6.455, 16.011], [0.504, 10.144, 15.242], [0.627, 4.322, 15.794], [2.706, 4.418, 21.995], [0.227, 6.164, 23.756], [5.859, 0.932, 19.637], [0.181, 0.92, 21.797], [4.176, 0.913, 23.39], [0.637, 2.334, 16.072], [9.459, 5.088, 16.402], [7.958, 0.912, 22.003], [8.245, 6.343, 17.346], [3.029, 2.665, 23.806], [3.029, 6.167, 23.811], [10.487, 4.291, 12.237], [4.448, 9.942, 19.306], [8.911, 8.459, 13.238], [7.63, 10.385, 11.722], [2.729, 6.425, 14.046], [3.938, 8.342, 13.571], [10.237, 3.629, 14.084], [6.082, 0.763, 14.57], [2.177, 0.834, 16.032], [1.215, 4.375, 17.964], [5.803, 7.708, 14.614], [6.796, 6.899, 12.887], [2.66, 4.144, 14.724], [1.146, 7.927, 18.223], [9.807, 1.415, 14.665], [1.391, 7.158, 12.483], [6.254, 4.922, 17.718], [1.865, 0.957, 18.237]]}, "structure_after_r2SCAN": {"cell_angstrom": [10.5, 10.5, 29.0], "elements": "O Si Si O O Si Si O O Si O O O O O O Si Si O O O O O Si O O O O O Si O O Si Si Si O O O O O Si O Si O O Si O Si O O O O O O Si Si Si O Si O Si O O O O O Si Si Si O O O O O O O Hf O O Hf Hf O Hf O Hf O O Hf O O O Hf O O Hf O Hf O O Hf O O O O Hf O O O Hf Hf O O O Hf O Hf O Hf O O O Hf O Hf O Hf O O O Hf O O Hf O O Hf O Hf O O O Hf O O Hg O Hg Hg Hg O O Yb Yb O Yb O O O Yb O O O", "tags": "011101101001001000001100111100000101100011010011010001100011010011011000122121121211212112122221111211222212211222212111211221121211122122112122111111111111111111", "positions_angstrom": [[3.617, 1.126, 7.311], [3.992, 3.446, 15.336], [0.388, 0.905, 11.575], [7.823, 0.926, 9.928], [2.63, 7.328, 5.484], [6.907, 5.935, 11.699], [3.194, 1.717, 11.422], [6.095, 4.151, 5.721], [2.687, 9.719, 16.712], [1.507, 3.139, 6.107], [9.418, 0.23, 5.938], [2.005, 8.141, 9.993], [2.141, 4.634, 5.868], [0.182, 6.115, 5.93], [6.069, 2.959, 10.139], [10.441, 2.784, 5.775], [6.279, 2.517, 5.912], [1.749, 6.162, 6.26], [7.219, 9.412, 6.79], [8.988, 1.961, 7.861], [3.804, 0.34, 12.05], [9.746, 1.1, 12.686], [2.459, 2.173, 5.21], [8.832, 9.543, 6.891], [6.445, 4.496, 12.268], [4.625, 8.637, 10.946], [10.006, 7.807, 10.694], [4.148, 1.894, 14.791], [9.32, 8.074, 6.494], [2.61, 7.685, 8.58], [4.846, 8.746, 6.251], [6.202, 2.205, 7.51], [6.778, 5.261, 6.712], [5.83, 5.539, 16.176], [9.443, 6.507, 6.866], [10.434, 1.239, 10.049], [6.432, 1.968, 12.733], [1.699, 2.822, 7.702], [9.465, 6.393, 8.498], [7.808, 2.2, 5.46], [0.994, 8.294, 11.249], [5.724, 6.314, 10.654], [3.26, 8.761, 6.028], [0.33, 5.259, 10.422], [5.09, 1.649, 5.195], [9.194, 1.832, 6.236], [3.029, 1.588, 9.811], [4.525, 9.433, 12.347], [9.324, 9.931, 8.389], [8.286, 5.895, 10.86], [3.969, 6.852, 8.894], [2.619, 8.9, 7.505], [6.53, 4.688, 8.212], [0.926, 9.872, 11.599], [5.807, 3.077, 11.746], [3.077, 2.262, 8.338], [6.088, 8.315, 7.157], [6.265, 6.781, 6.667], [9.656, 6.3, 10.083], [1.672, 1.874, 11.992], [3.602, 1.123, 5.68], [4.152, 2.958, 11.861], [8.343, 5.433, 6.367], [1.749, 6.509, 7.868], [4.622, 6.554, 15.765], [6.036, 9.772, 13.021], [5.746, 3.326, 8.588], [9.173, 0.902, 9.081], [5.1, 7.531, 9.852], [5.972, 8.356, 8.79], [3.092, 10.142, 5.177], [4.138, 3.494, 8.438], [5.502, 4.083, 15.462], [0.265, 8.332, 21.76], [0.314, 10.083, 23.715], [6.632, 1.054, 17.782], [1.679, 10.081, 22.24], [7.109, 6.428, 15.652], [1.516, 3.108, 20.167], [6.928, 3.074, 22.258], [0.197, 1.327, 19.502], [5.517, 1.329, 21.77], [10.471, 4.789, 19.668], [6.86, 3.148, 20.147], [9.52, 4.825, 23.35], [6.912, 10.08, 20.189], [8.372, 10.079, 23.78], [7.944, 10.208, 17.193], [3.88, 7.945, 18.886], [8.04, 4.824, 21.972], [9.154, 6.041, 19.018], [6.928, 6.575, 22.258], [3.115, 10.079, 23.774], [8.374, 6.578, 23.78], [1.679, 3.08, 22.237], [4.524, 2.786, 19.446], [5.776, 8.482, 19.577], [3.806, 5.134, 18.931], [8.214, 0.942, 15.501], [6.931, 10.076, 22.254], [9.343, 8.384, 16.65], [1.492, 10.263, 20.166], [5.558, 3.074, 23.73], [5.513, 4.824, 21.772], [1.678, 6.581, 22.24], [2.794, 8.331, 21.956], [3.441, 3.054, 16.81], [8.043, 8.326, 21.966], [9.518, 8.327, 23.35], [5.675, 4.734, 19.614], [7.058, 8.408, 18.032], [5.514, 8.32, 21.771], [8.373, 3.074, 23.783], [9.52, 1.328, 23.349], [5.559, 6.573, 23.731], [2.762, 9.773, 18.733], [0.263, 4.83, 21.758], [2.823, 3.292, 18.674], [9.51, 10.818, 18.29], [6.418, 6.575, 20.126], [0.315, 3.08, 23.716], [0.841, 8.706, 16.332], [9.7, 3.033, 19.239], [4.261, 4.828, 23.352], [5.558, 10.077, 23.721], [2.42, 6.59, 18.452], [1.512, 6.286, 20.11], [2.797, 1.329, 21.954], [6.405, 9.641, 15.696], [4.262, 8.327, 23.352], [1.496, 6.82, 15.92], [0.586, 10.514, 15.362], [0.709, 4.724, 15.882], [2.792, 4.833, 21.956], [0.314, 6.578, 23.716], [5.963, 1.337, 19.599], [0.268, 1.334, 21.758], [4.263, 1.327, 23.35], [0.79, 2.73, 16.107], [9.543, 5.462, 16.44], [8.045, 1.327, 21.963], [8.33, 6.726, 17.375], [3.116, 3.08, 23.767], [3.116, 6.582, 23.771], [10.655, 4.618, 12.317], [4.545, 10.331, 19.381], [9.015, 8.303, 13.068], [7.373, 10.518, 11.623], [2.819, 6.575, 13.969], [3.998, 8.538, 13.576], [10.367, 3.943, 14.152], [6.22, 0.986, 14.684], [2.3, 1.19, 16.075], [1.362, 4.792, 17.969], [5.876, 7.977, 14.655], [7.007, 7.053, 12.89], [2.834, 4.426, 14.74], [1.321, 8.286, 18.222], [9.94, 1.762, 14.734], [1.232, 7.463, 12.616], [6.324, 5.296, 17.718], [1.935, 1.335, 18.246]]}, "run_times": ["melt and quench of 2 cells with the learned potential PET-MAD, 64 runs (162 atoms): 2,066 to 5,110 s each on 4 vCPUs (AMD EPYC, Intel Xeon).", "r²SCAN relaxation in VASP, 114 runs (162 atoms): 1,235 to 19,064 s each on 16 vCPUs (AMD EPYC, Intel Xeon).", "HSE06 single point in VASP, 3 runs (162 atoms): 1,603 to 1,974 s each on 16 vCPUs (AMD EPYC)."]}